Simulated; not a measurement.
{"property": "XPS core-level shifts at a defect", "host": "bulk hexagonal BN", "formula": "BN", "space_group": "P6_3/mmc", "defect": "B on a site of N next to C on a site of N", "symbol": "B_N–C_N(-1)", "charge": -1, "series": ["Core-level shifts of C in bulk hexagonal BN", "Core-level shifts of the host's atoms around a guest on a site of N next to B on a site of N in bulk hexagonal BN"], "method": "Every value is calculated by DFT, and not measured, in the plane-wave PAW program VASP 6.6.1. The cell has 168 sites, on the measured lattice (Wyckoff, Crystal Structures, volume 1, 1963), with one mean-value k-point, a cutoff of 410 eV and the PAW files B_GW, C and N. The start is the lowest state of this charge in an earlier search of many sites, shapes and spins, in r²SCAN and HSE06. Its relaxation is in the meta-GGA r²SCAN, as a closed shell. That state's bonds, charges and core levels are used to choose at most three atoms, within 5.5 Å of the defect. On that structure, r²SCAN, the screened hybrid HSE06 and the GGA PBEsol give each one's binding energy as the difference of two total energies (ΔSCF), without and with a whole core hole. Its electron leaves the cell, the valence electrons relax, and the atoms and the other core electrons are held. The hole has no spin, and there is no spin–orbit coupling. Such an energy holds a constant of the PAW file, so only its shift is given, from a reference in the same supercell. Our own code aligns each cell with the perfect one by its far atoms' core levels, and takes out the potential of a charged defect's images, as Kumagai and Oba's point charges (Phys. Rev. B 89, 195205) in the crystal's calculated static permittivity. Bader charges are from critic2, with the smooth valence density summed in the whole density's basins, so they can differ from all-electron ones. The warm-ups start from neutral atoms' density, which in a charged cell draws a harmless warning from VASP's mixer (BRMIX).", "definitions": "A positive shift is to a higher binding energy. It's that between two peaks of one sample, with one Fermi level, in the limit of few defects. A defect that moves the Fermi level also moves all the peaks together, which isn't counted. A charged defect's own potential is counted, with no screening by free carriers or by a nearby defect of the other sign. The initial-state part is from the Kohn–Sham core level in the ground state, and the screening part is the rest, which is negative where the electrons screen the hole better than at the reference. The final state is the one that an SCF with a closed shell reached, and there are no satellites, widths or intensities. Few atoms lie beside a dilute defect, so a shift doesn't show that its peak could be seen. A small v is a vacancy.", "lab_check": "This method missed its lab check, whose mark was a mean miss of 25%. On 36 shifts of a host's atom with one or two known bonds changed, r²SCAN's mean miss was 0.63 eV, or 56% of the measured shifts' mean size (59% in HSE06 and 52% in PBEsol). Of the 34 that were measured at 0.3 eV or more, it gave 33 the right sign and 1 almost no shift, but it gave the smaller shift of Si–H in silicon the wrong sign. All are lines of O, C, Si, Ge or As, so no metal's line was checked, and none was measured at a lone defect in a bulk crystal. They are of the same bond at a surface, at an interface or in a film, where its strain, screening and charge differ. Our shift was too large in 13 of the 14 where our defect was charged (mostly O–H), and too small in 15 of the 22 where it was neutral. On 6 shifts between two forms of a guest, mostly in heavily doped or implanted samples, r²SCAN's mean miss was 2.55 eV (89%), with every sign right. Most of that miss is from two shifts in SiO₂ between forms of opposite charge, which it made about 2.5 times too large.", "known_error": "In our tests in r²SCAN, a cell about twice as large moved 35 shifts at 16 charged defects by a mean 0.02 eV (1.5% of their mean size) and at most 0.08, and 12 shifts at 6 neutral ones by a mean 0.04 eV (6%) and at most 0.15, at a deep defect in silicon. A cutoff of 600 eV with harder PAW files for the light elements moved 20 shifts by a mean 0.01 eV (0.7%). Like atoms' core levels in the perfect cells differ by up to 0.04 eV, and mostly by under 0.01, so a shift of under 0.1 eV means little. Searching 61 defects again, with three times the random moves, found a lower state at 7 of their 183 stable charges (4%).", "notes": ["In our test on one pair of gas molecules, the frozen core of this PAW file for B made the B 1s shift 7% larger than all-electron ΔSCF's in PySCF."], "lines": [{"line": "C 1s", "atom": "C1", "which": "the defect's own C", "neighbours_in_r²SCAN": "3 B at 1.49 to 1.51 Å", "Bader_charge_in_r²SCAN_e": -2.28, "against": "the line of C_N(-1) in the same crystal", "shift_eV": {"r²SCAN": 0.78, "HSE06": 0.75, "PBEsol": 0.82}, "agreement_between_methods": "The three methods agree on the sign. They span 0.07 eV, or 9% of their mean size.", "parts_in_r²SCAN_eV": {"initial_state": 1.38, "screening": -0.6}, "alignment_and_images_included_in_r²SCAN_eV": 0.01, "reference_sites_in_r²SCAN": [{"neighbours": "3 B at 1.46 Å", "Bader_charge_e": -2.5}]}, {"line": "B 1s", "atom": "B2", "which": "part of the defect itself, on no site of B's own or sharing one", "neighbours_in_r²SCAN": "3 B at 1.57 to 1.60 Å", "Bader_charge_in_r²SCAN_e": 0.67, "against": "the line of B in the perfect crystal", "shift_eV": {"r²SCAN": -5.56, "HSE06": -5.53, "PBEsol": -5.15}, "agreement_between_methods": "The three methods agree on the sign. They span 0.41 eV, or 8% of their mean size.", "parts_in_r²SCAN_eV": {"initial_state": -4.52, "screening": -1.04}, "alignment_and_images_included_in_r²SCAN_eV": -0.68, "reference_sites_in_r²SCAN": [{"neighbours": "3 N at 1.45 Å", "Bader_charge_e": 2.22}]}, {"line": "N 1s", "atom": "N12", "which": "of the N at and around the defect, the one with the largest initial-state shift, which is on or near a site of its own, 2.6 Å from the nearest part of the defect", "neighbours_in_r²SCAN": "3 B at 1.40 to 1.45 Å", "Bader_charge_in_r²SCAN_e": -2.23, "against": "the line of N in the perfect crystal", "shift_eV": {"r²SCAN": -1.64, "HSE06": -1.65, "PBEsol": -1.59}, "agreement_between_methods": "The three methods agree on the sign. They span 0.06 eV, or 4% of their mean size.", "parts_in_r²SCAN_eV": {"initial_state": -1.57, "screening": -0.07}, "alignment_and_images_included_in_r²SCAN_eV": -0.67, "reference_sites_in_r²SCAN": [{"neighbours": "3 B at 1.45 Å", "Bader_charge_e": -2.22}]}], "structure_in_r²SCAN": {"shape": "One C lies on a 3-fold site of N, with 3 B at 1.49 to 1.51 Å. One B lies on a 3-fold site of N, with 3 B at 1.57 to 1.60 Å. Those two atoms are 2.36 Å apart.", "largest_force_eV_per_Å": 0.03, "triplet_above_the_closed_shell_at_this_structure_and_k_point_eV": 1.19, "nearest_and_most_shifted_atoms": {"columns": "atom, x, y and z (Å from the defect's middle), Bader charge (e), and initial-state shift (eV; B 1s, C 1s and N 1s) from its own site in the perfect crystal, or for one of the defect's own atoms from its reference", "rows": ["C1 0.606 1.011 0.075 -2.28 +1.38", "B2 -0.605 -1.011 -0.075 +0.67 -4.52", "B3 0.764 -0.413 0.476 +1.25 -3.14", "B4 1.905 1.759 -0.009 +2.09 -1.85", "B5 -0.678 1.797 0.038 +2.12 -2.03", "B6 -1.982 -0.268 -0.018 +1.00 -2.84", "B7 -0.537 -2.605 -0.251 +1.11 -2.02", "N8 1.898 3.227 -0.008 -2.22 -0.92", "N9 -0.644 3.257 0.036 -2.22 -1.00", "N10 -1.845 -3.264 -0.065 -2.20 -0.75", "N11 3.178 1.046 0.063 -2.22 -0.99", "N12 -1.985 1.161 -0.014 -2.23 -1.57", "N13 -3.188 -1.063 0.049 -2.22 -1.03", "N14 1.998 -1.160 0.381 -2.22 -1.27", "N15 0.701 -3.320 -0.073 -2.23 -1.01", "B16 -3.103 -2.512 -0.003 +2.21 -0.61", "B17 -3.197 1.858 0.032 +2.22 -1.28"]}, "references": {"C_N(-1)": "One C lies on a 3-fold site of N, with 3 B at 1.46 Å."}, "primitive_cell_Å": ["2.5040 0.0000 0.0000", "-1.2520 2.1685 0.0000", "0.0000 0.0000 6.6610"], "supercell_matrix": [[-2, 3, -1], [-2, 3, 1], [5, 3, -1]], "nearest_image_Å": 12.8}, "run_times": ["r²SCAN relaxation in VASP, with core levels and a triplet's single point, 2 runs (168 atoms): 270 to 509 s each on 16 vCPUs (AMD EPYC, Intel Xeon).", "r²SCAN relaxation of the perfect cell in VASP, with core levels (168 atoms): 107 s on 16 vCPUs (AMD EPYC).", "r²SCAN single point in VASP, and its Bader charges in critic2, 3 runs (168 atoms): 149 to 213 s each on 16 vCPUs (AMD EPYC).", "r²SCAN single points without a core hole and with each, in VASP, from a semilocal warm-up, 4 runs (168 atoms): 329 to 498 s each on 16 vCPUs (AMD EPYC, Intel Xeon).", "HSE06 single point without a core hole, in VASP, from a semilocal warm-up, 3 runs (168 atoms): 417 to 569 s each on 16 vCPUs (AMD EPYC, Intel Xeon).", "HSE06 single point with a core hole, in VASP, from a semilocal warm-up, 6 runs (168 atoms): 361 to 504 s each on 16 vCPUs (AMD EPYC, Intel Xeon).", "PBEsol single points without a core hole and with each, in VASP, from a semilocal warm-up, 4 runs (168 atoms): 134 to 246 s each on 16 vCPUs (AMD EPYC, Intel Xeon).", "PBEsol single point without a core hole, in VASP, from a semilocal warm-up (168 atoms): 57 s on 16 vCPUs (AMD EPYC)."]}